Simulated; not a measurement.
{"formula": "Na4Tl3CoO8", "space_group": "R-3m", "property": "spin–orbit splittings at the band edges", "method": {"name": "r²SCAN with spin–orbit coupling", "program": "dft", "known_error": "In our tests on 11 semiconductors with no atom heavier than tellurium, r²SCAN's split-off energies were typically 5% under the measured ones (in Carrier and Wei, arXiv:cond-mat/0403409), while its gaps are usually too narrow, and its spin splittings have had only one test against measurement (Sakano et al., arXiv:1205.3005)."}, "notes": ["The bands, and so the gap, were made self-consistent with spin–orbit coupling, with no atom moved.", "The crystal has an inversion, which with time reversal keeps every level twofold, so no band's spins are split."], "values": {"r²SCAN_gap_without_the_coupling_eV": 1.09, "r²SCAN_gap_with_the_coupling_eV": 1.06, "valence_top_at": "Γ", "conduction_bottom_at": "Γ", "valence_spin_splitting_meV": 0, "valence_spin_splitting_coefficient_α_eV_Å": 0, "conduction_spin_splitting_meV": 0, "conduction_spin_splitting_coefficient_α_eV_Å": 0}, "structure": {"cell": {"a": 6.524, "c": 16.211}, "sites": [["Na", "3a", 0, 0, 0], ["Na", "9e", 0.5, 0, 0], ["Tl", "9d", 0.5, 0, 0.5], ["Co", "3b", 0, 0, 0.5], ["O", "6c", 0, 0, 0.245], ["O", "18h", 0.1464, 0.8536, 0.5689]], "relaxed_in": "r²SCAN", "starting_structure": "a calculated one from the Alexandria database"}, "ground_state": {"method": "r²SCAN", "program": "dft", "energy_above_hull_meV_per_atom": 75, "magnetic_order": "none"}, "notes_on_the_results": {"notes": ["Without the coupling, the valence edge at Γ has three levels within 135 meV. With it, the second pair of levels there lies 55 meV lower than the first, and the third 174 meV lower. The closest fit to one threefold level has a split-off energy of 72 meV, with the reverse of the coupling's sign in p orbitals. That doesn't count as a value, since unrelated levels can fit an energy so far under their spread by chance.", "Without the coupling, the conduction edge isn't a threefold level that lies clear of the other bands, so it gets no split-off energy.", "The remaining notes are on the crystal's structure and ground state.", "The crystal's relaxation began in space group C2/m with 16 atoms in the primitive cell, and ended within 0.03 Å of the higher symmetry of space group R-3m.", "At its size, the gap in r²SCAN is typically 20 to 40% too narrow, by our tests, and can be under half the real one."]}, "run_times": {"this_property": ["r²SCAN+SOC single point with band energies (16 atoms, 4×4×4 k-mesh, with a search for the band edges over many further k-points): 10 s on 16 vCPUs (Intel Xeon)."]}}